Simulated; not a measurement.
{"material": "amorphous SiO₂/largely crystalline HfO₂ with an oxide layer of In, at 3.6×10¹⁴ cations/cm²", "family": "thinner and thicker dipole layers between amorphous silica and largely crystalline hafnia", "design": {"dopant": "In", "codopant": null, "share": 50, "cations": 4}, "added_cations_1e14_per_cm2": {"In": 3.63}, "method": "Learned potentials made this structure. NEP89 quenched the two films, and PET-MAD relaxed them, and then, with every mass set to 25 u, melted the middle of the stack at 5000 K, held it at 3200 K for 4.5 ps, cooled it to 1400 K in 9 ps and then to 100 K, and relaxed it. r²SCAN at 500 eV (PAW, Γ point, dipole correction) then relaxed it for up to 12 steps, towards 0.12 eV/Å. Atoms tagged 0 stayed where the potentials put them, and those tagged 2 moved as one body. The undoped stacks' and crystalline oxides' values were calculated beforehand in the DFT code, with the same PAW files. A threshold shift is the vacuum step of a blank, which is the same stack with a layer of HfO₂, less this stack's. The blank's layer has as many cations as this one. What HSE06 adds to the blank is taken from a blank with eight. No cell was tested for whether bonds still join the silica to the hafnia.", "check_against_measurements": "At this dose the method failed its check. With La, Al and Y, mean shifts from the blank were 0.165 V off, where predicting no shift gives 0.166, though the three came out in the measured order. From the stack with no layer, which wasn't the check's zero, they were 0.05 V off. The measured values were interpolated or scaled from other doses, and the other elements and quantities are unchecked at this one. No measured shift was compared for In.", "limits": "There is no silicon channel, gate metal or fixed charge, and the layer was put at the interface by hand. The potentials have no explicit long-range electrostatics. PET-MAD's energies favour large dipoles more than r²SCAN's do, so it probably exaggerates differences between layers. The slab's free faces can set its gap. The melt's height is fixed by an assumed volume for each oxide, which the added thickness mostly repeats.", "note": "This is one small glass. Its step scatters from glass to glass by 0.6 to 1.2 V, depending on the layer, so only the mean of many is a prediction. A state's shares are as the DFT code divides it among the atoms, and another division would give other shares.", "zero_of_the_shifts": "The blank only adds HfO₂ to HfO₂, which should shift nothing, yet its vacuum step lies 0.21 ± 0.05 V from that of the stack with no layer, for an unknown cause. So the zero of these shifts is unsure by about that much, and those from the blank were mostly more negative than the measured ones. This layer's mean shift is negative from the blank and positive from the stack with no layer, so the calculation doesn't show which way it moves a threshold.", "threshold_shift_of_all_cells_V": {"mean": -0.152, "standard_error": 0.062, "cells": 127, "mean_from_the_stack_with_no_layer": 0.06}, "r2SCAN": {"vacuum_step_hafnia_less_silica_eV": -0.911, "slab_gap_eV": 3.234, "highest_filled_state_shares": {"O": 0.94, "Si": 0.0, "Hf": 0.04, "In": 0.02}, "lowest_empty_state_shares": {"O": 0.51, "Si": 0.02, "Hf": 0.07, "In": 0.4}, "threshold_shift_V": -0.318, "largest_force_left_eV_per_angstrom": 0.052, "dopants": {"In": {"effective_coordination_number": 4.43, "oxygen_bond_angstrom": 2.095, "share_of_its_oxygens_on_Si": 0.35, "share_of_its_oxygens_on_Hf": 0.76}}, "Si_O_Si_bridges": 45, "oxygens_on_one_Si": 6, "O_O_bonds": 0}, "structure_from_the_learned_potentials": {"cell_angstrom": [10.5, 10.5, 28.0], "elements": "O Si Si O O O Si O O O O Si O Si Si O Si Si O O O Si Si O O O O O O O O O Si O O O Si Si O O O Si O O O O Si O Si O Si O O O O Si O O Si Si O O Si Si O O Si O Si O O O Hf O O Hf O O Hf O O O Hf Hf Hf O O Hf O O Hf O O Hf O O O Hf O O O O O O Hf Hf O O O O O O O O O O O Hf Hf O O O O O O Hf Hf O O Hf O O Hf Hf Hf O O O O Hf O Hf Hf Hf O In O O In O In In O O", "tags": "1101111001111010111110111011011110010100000000110000011001111100100100001221221122211221221112221111111221112112122212211121221222112222211112211111111111", "positions_angstrom": [[1.622, 2.446, 9.562], [1.727, 8.029, 9.481], [0.545, 3.571, 8.966], [0.202, 2.767, 12.314], [0.13, 4.676, 10.124], [8.135, 3.004, 12.111], [4.046, 3.591, 12.815], [4.433, 6.752, 5.379], [5.133, 9.379, 5.875], [8.558, 9.613, 10.677], [4.836, 5.487, 9.589], [10.153, 6.172, 10.624], [9.045, 0.661, 12.735], [8.955, 9.348, 7.016], [5.411, 9.13, 11.963], [5.259, 4.156, 5.435], [0.066, 7.773, 13.197], [8.355, 9.76, 12.303], [0.33, 7.324, 14.728], [4.218, 1.456, 10.011], [7.052, 5.191, 12.96], [8.358, 6.497, 8.269], [2.472, 9.632, 11.907], [4.021, 5.092, 13.414], [3.042, 3.244, 11.582], [4.256, 7.725, 7.816], [8.731, 6.396, 9.854], [10.326, 6.409, 12.248], [6.817, 6.023, 8.193], [3.284, 2.9, 14.129], [9.166, 8.587, 13.057], [6.76, 9.747, 12.68], [5.547, 0.531, 9.584], [9.848, 2.943, 7.992], [9.446, 10.3, 8.23], [3.943, 9.62, 12.597], [4.066, 5.213, 5.813], [2.777, 1.975, 10.609], [5.896, 3.523, 7.845], [5.955, 1.586, 5.92], [10.474, 4.151, 5.702], [6.244, 3.152, 6.299], [1.408, 8.662, 8.053], [2.59, 8.597, 5.812], [10.284, 9.016, 6.09], [8.441, 7.936, 7.589], [6.879, 3.96, 11.898], [9.538, 1.534, 10.314], [6.064, 0.06, 6.533], [7.864, 3.404, 6.113], [1.165, 8.214, 6.519], [2.559, 4.74, 5.365], [1.379, 4.453, 7.868], [7.127, 1.014, 9.63], [2.183, 0.797, 11.737], [1.242, 4.994, 6.317], [0.971, 6.608, 6.348], [2.561, 6.651, 9.444], [9.372, 2.019, 11.885], [8.659, 0.357, 9.615], [5.421, 9.677, 10.44], [6.856, 4.207, 10.272], [9.262, 3.897, 6.777], [3.867, 6.323, 8.606], [2.49, 9.13, 10.377], [5.434, 0.229, 8.033], [4.122, 8.143, 6.218], [0.367, 7.539, 10.126], [6.134, 4.733, 8.907], [9.126, 5.378, 7.419], [7.634, 10.082, 6.376], [3.843, 5.244, 7.412], [3.268, 4.838, 15.431], [5.606, 7.609, 20.818], [5.605, 10.333, 20.624], [0.385, 2.083, 17.08], [9.106, 7.609, 20.816], [7.358, 5.123, 22.579], [0.34, 7.259, 16.777], [3.903, 0.937, 19.019], [9.108, 10.332, 20.625], [0.355, 2.682, 22.629], [9.106, 3.83, 22.206], [9.151, 4.786, 18.454], [7.494, 2.24, 16.96], [3.855, 5.124, 22.579], [9.104, 2.358, 20.816], [3.92, 7.517, 17.285], [3.855, 7.932, 22.631], [7.356, 2.681, 22.635], [8.949, 10.158, 18.524], [9.016, 0.87, 16.95], [9.044, 5.973, 16.717], [9.107, 9.079, 22.208], [0.357, 7.931, 22.631], [0.357, 10.374, 22.582], [7.16, 3.733, 18.324], [2.032, 4.764, 18.508], [7.233, 3.17, 15.266], [1.313, 8.818, 12.716], [7.577, 6.241, 18.952], [7.378, 0.989, 18.971], [1.831, 8.538, 17.337], [0.355, 5.124, 22.579], [2.107, 3.829, 22.206], [7.321, 7.479, 17.266], [3.704, 6.254, 18.951], [0.431, 3.576, 18.788], [7.356, 10.372, 22.582], [0.349, 0.612, 18.849], [5.609, 8.766, 16.864], [9.108, 5.083, 20.622], [2.237, 0.929, 17.033], [2.107, 10.332, 20.625], [5.607, 5.083, 20.623], [5.607, 2.358, 20.819], [9.292, 3.398, 16.966], [5.607, 3.83, 22.206], [7.356, 6.494, 21.106], [3.942, 8.982, 18.721], [2.161, 6.015, 16.801], [0.317, 6.205, 18.743], [2.107, 2.358, 20.817], [5.665, 1.21, 16.992], [3.856, 2.682, 22.632], [3.856, 1.243, 21.107], [5.453, 4.797, 18.552], [7.357, 7.931, 22.633], [2.105, 5.083, 20.623], [2.106, 9.079, 22.207], [0.386, 1.7, 15.189], [7.285, 8.97, 18.709], [0.355, 6.493, 21.105], [5.607, 9.08, 22.208], [0.355, 1.243, 21.106], [2.106, 7.61, 20.815], [3.856, 10.373, 22.583], [2.042, 3.54, 16.681], [5.631, 6.348, 17.378], [2.269, 10.152, 18.531], [7.134, 6.878, 15.19], [7.355, 1.244, 21.108], [3.856, 6.494, 21.105], [5.624, 10.184, 18.424], [5.426, 7.553, 12.071], [1.482, 1.973, 13.615], [5.512, 3.151, 12.332], [4.01, 6.768, 15.308], [3.841, 2.245, 17.247], [9.37, 8.522, 17.331], [7.959, 4.996, 15.009], [5.555, 6.632, 13.84], [4.712, 4.12, 16.481], [3.78, 3.682, 18.841]]}, "structure_after_r2SCAN": {"cell_angstrom": [10.5, 10.5, 28.0], "elements": "O Si Si O O O Si O O O O Si O Si Si O Si Si O O O Si Si O O O O O O O O O Si O O O Si Si O O O Si O O O O Si O Si O Si O O O O Si O O Si Si O O Si Si O O Si O Si O O O Hf O O Hf O O Hf O O O Hf Hf Hf O O Hf O O Hf O O Hf O O O Hf O O O O O O Hf Hf O O O O O O O O O O O Hf Hf O O O O O O Hf Hf O O Hf O O Hf Hf Hf O O O O Hf O Hf Hf Hf O In O O In O In In O O", "tags": "1101111001111010111110111011011110010100000000110000011001111100100100001221221122211221221112221111111221112112122212211121221222112222211112211111111111", "positions_angstrom": [[1.616, 2.411, 9.484], [1.738, 8.001, 9.461], [0.545, 3.571, 8.966], [0.295, 2.725, 12.328], [0.137, 4.661, 10.122], [8.255, 2.978, 12.01], [4.16, 3.485, 12.604], [4.433, 6.752, 5.379], [5.133, 9.379, 5.875], [8.548, 9.602, 10.669], [4.841, 5.483, 9.594], [10.161, 6.163, 10.593], [9.08, 0.635, 12.727], [8.955, 9.348, 7.016], [5.466, 9.136, 11.953], [5.259, 4.156, 5.435], [0.128, 7.757, 13.11], [8.39, 9.738, 12.3], [0.478, 7.243, 14.586], [4.248, 1.468, 9.908], [7.105, 5.108, 12.802], [8.358, 6.497, 8.269], [2.54, 9.596, 11.837], [4.146, 4.979, 13.189], [3.088, 3.229, 11.42], [4.256, 7.725, 7.816], [8.734, 6.393, 9.849], [10.359, 6.378, 12.203], [6.817, 6.023, 8.193], [3.464, 2.738, 13.914], [9.221, 8.558, 13.021], [6.804, 9.722, 12.711], [5.597, 0.562, 9.566], [9.848, 2.943, 7.992], [9.446, 10.3, 8.23], [3.985, 9.598, 12.578], [4.066, 5.213, 5.813], [2.8, 1.945, 10.486], [5.896, 3.523, 7.845], [5.955, 1.586, 5.92], [10.474, 4.151, 5.702], [6.244, 3.152, 6.299], [1.408, 8.662, 8.053], [2.59, 8.597, 5.812], [10.284, 9.016, 6.09], [8.441, 7.936, 7.589], [6.964, 3.863, 11.776], [9.632, 1.468, 10.314], [6.064, 0.06, 6.533], [7.864, 3.404, 6.113], [1.165, 8.214, 6.519], [2.559, 4.74, 5.365], [1.379, 4.453, 7.868], [7.178, 1.044, 9.595], [2.255, 0.753, 11.607], [1.242, 4.994, 6.317], [0.971, 6.608, 6.348], [2.535, 6.603, 9.41], [9.476, 1.967, 11.877], [8.689, 0.347, 9.616], [5.48, 9.742, 10.459], [6.937, 4.163, 10.179], [9.262, 3.897, 6.777], [3.867, 6.323, 8.606], [2.584, 9.062, 10.325], [5.434, 0.229, 8.033], [4.122, 8.143, 6.218], [0.366, 7.542, 10.103], [6.134, 4.733, 8.907], [9.126, 5.378, 7.419], [7.634, 10.082, 6.376], [3.843, 5.244, 7.412], [3.409, 4.646, 15.178], [5.788, 7.322, 20.52], [5.787, 10.045, 20.327], [0.538, 1.797, 16.82], [9.288, 7.321, 20.519], [7.54, 4.835, 22.282], [0.526, 7.024, 16.588], [4.092, 0.695, 18.71], [9.29, 10.045, 20.327], [0.537, 2.395, 22.332], [9.288, 3.542, 21.908], [9.316, 4.513, 18.173], [7.667, 2.007, 16.628], [4.037, 4.836, 22.282], [9.286, 2.071, 20.519], [4.1, 7.296, 17.052], [4.037, 7.644, 22.334], [7.538, 2.394, 22.337], [9.112, 9.919, 18.245], [9.164, 0.619, 16.665], [9.239, 5.723, 16.446], [9.289, 8.792, 21.91], [0.538, 7.644, 22.333], [0.539, 10.086, 22.284], [7.332, 3.489, 18.001], [2.196, 4.481, 18.231], [7.4, 2.996, 14.963], [1.35, 8.811, 12.617], [7.784, 5.977, 18.665], [7.542, 0.747, 18.673], [2.019, 8.29, 17.116], [0.537, 4.836, 22.282], [2.289, 3.542, 21.908], [7.507, 7.254, 17.02], [3.875, 5.968, 18.663], [0.6, 3.297, 18.506], [7.538, 10.084, 22.284], [0.529, 0.369, 18.547], [5.772, 8.547, 16.589], [9.29, 4.795, 20.324], [2.431, 0.684, 16.736], [2.289, 10.044, 20.327], [5.789, 4.796, 20.326], [5.789, 2.071, 20.521], [9.48, 3.146, 16.657], [5.789, 3.542, 21.909], [7.538, 6.207, 20.808], [4.132, 8.748, 18.47], [2.299, 5.766, 16.546], [0.491, 5.93, 18.499], [2.289, 2.07, 20.519], [5.848, 0.993, 16.672], [4.038, 2.395, 22.334], [4.038, 0.955, 20.81], [5.609, 4.538, 18.249], [7.539, 7.644, 22.336], [2.287, 4.796, 20.325], [2.288, 8.792, 21.909], [0.513, 1.251, 14.96], [7.448, 8.736, 18.436], [0.537, 6.206, 20.807], [5.789, 8.792, 21.91], [0.537, 0.956, 20.809], [2.288, 7.322, 20.517], [4.038, 10.086, 22.285], [2.182, 3.291, 16.358], [5.817, 6.133, 17.14], [2.458, 9.917, 18.246], [7.319, 6.728, 14.971], [7.537, 0.956, 20.81], [4.037, 6.207, 20.808], [5.801, 9.959, 18.125], [5.49, 7.558, 11.957], [1.64, 1.829, 13.507], [5.614, 3.0, 12.135], [4.146, 6.591, 15.092], [4.021, 2.005, 16.91], [9.561, 8.27, 17.134], [8.129, 4.832, 14.767], [5.69, 6.536, 13.667], [4.87, 3.936, 16.208], [3.94, 3.4, 18.531]]}, "run_times": ["melt and quench of 2 cells with the learned potential PET-MAD, 64 runs (154 atoms): 1,990 to 5,156 s each on 4 vCPUs (AMD EPYC, Intel Xeon).", "r²SCAN relaxation, 127 runs (154 atoms): 94 to 569 s each on 16 vCPUs (AMD EPYC, Intel Xeon).", "HSE06 single point, 4 runs (154 atoms): 332 to 412 s each on 16 vCPUs (AMD EPYC)."]}